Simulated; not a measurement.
{"formula": "BaCrF5", "space_group": "P2_12_12_1", "property": "infrared spectrum", "method": {"name": "r²SCAN+U (U = 1 eV on Cr), from the harmonic vibrations at Γ and the Born charges, with those charges from Berry phases, and with the electronic permittivity in HSE06", "program": "dft", "known_error": "In our tests of r²SCAN on 200 measured infrared and Raman lines of 41 crystals, half of the frequencies were within 1.6% and nine in ten within 7%, soft ones worst, but no intensity was compared with a measurement; none of those tests was on a magnet."}, "notes": ["In our tests HSE06's electronic permittivity was 5% below the measured one in MnO, and 7 to 25% below PBEsol+U's in four oxides.", "By symmetry, the optical modes are 21A, seen in Raman spectra alone; and 20B1 + 20B2 + 20B3, seen in both Raman and infrared spectra.", "The lines are at their harmonic, transverse frequencies. Stability away from Γ wasn't calculated. Intensities are areas, averaged over directions and for a mole of the formula as it's written. A relative one has the largest as 100, and is null where symmetry forbids the line. Brackets give the direction of the field that is absorbed. Only the main shares of the kinetic energy are given. A line with no motion named may still stretch bonds.", "The remaining notes are on the crystal's structure and ground state.", "In our tests on five chlorides and bromides, the gap in r²SCAN with a U was up to 1.5 eV too narrow. We have tested no fluoride, whose gap may be several eV too narrow.", "r²SCAN+U can choose the wrong magnetic order, or give one to a crystal that really has none."], "caution": "Some of these results are doubtful; see the notes after them.", "structure": {"cell": {"a": 4.911, "b": 5.71, "c": 13.941}, "sites": [["Ba", "4a", 0.2284, 0.1592, 0.1583], ["Cr", "4a", 0.1727, 0.1459, 0.4156], ["F", "4a", 0.0139, 0.8702, 0.0021], ["F", "4a", 0.0236, 0.8954, 0.4862], ["F", "4a", 0.1282, 0.6506, 0.1684], ["F", "4a", 0.174, 0.0743, 0.8297], ["F", "4a", 0.1937, 0.6019, 0.8393]], "relaxed_in": "r²SCAN+U (U = 1 eV on Cr)", "starting_structure": "a calculated one from the Materials Project"}, "values": {"infrared_active_lines": 60, "strongest_line_cm-1": 531, "its_intensity_km_per_mol": 406, "total_intensity_km_per_mol": 1860, "highest_polar_longitudinal_frequency_cm-1": 637, "lines": [{"frequency_cm-1": 39, "symmetry": "A", "relative_intensity": null, "raman_active": true, "kinetic_energy": "Ba 40%, F 38%, Cr 22%"}, {"frequency_cm-1": 47, "symmetry": "A", "relative_intensity": null, "raman_active": true, "kinetic_energy": "Ba 67%, F 24%"}, {"frequency_cm-1": 58, "symmetry": "B1 (∥ c)", "relative_intensity": 0, "raman_active": true, "kinetic_energy": "Ba 45%, F 34%, Cr 21%"}, {"frequency_cm-1": 62, "symmetry": "B1 (∥ c)", "relative_intensity": 0, "raman_active": true, "kinetic_energy": "Ba 83%"}, {"frequency_cm-1": 73, "symmetry": "B2 (∥ b)", "relative_intensity": 0, "raman_active": true, "kinetic_energy": "Ba 79%, F 16%"}, {"frequency_cm-1": 80, "symmetry": "B3 (∥ a)", "relative_intensity": 2, "raman_active": true, "kinetic_energy": "Ba 55%, F 32%"}, {"frequency_cm-1": 87, "symmetry": "B3 (∥ a)", "relative_intensity": 6, "raman_active": true, "kinetic_energy": "Ba 47%, F 46%"}, {"frequency_cm-1": 88, "symmetry": "A", "relative_intensity": null, "raman_active": true, "kinetic_energy": "Ba 53%, F 41%"}, {"frequency_cm-1": 93, "symmetry": "B2 (∥ b)", "relative_intensity": 0, "raman_active": true, "kinetic_energy": "Ba 89%"}, {"frequency_cm-1": 100, "symmetry": "A", "relative_intensity": null, "raman_active": true, "kinetic_energy": "F 75%, Ba 24%"}, {"frequency_cm-1": 107, "symmetry": "B2 (∥ b)", "relative_intensity": 19, "raman_active": true, "kinetic_energy": "F 46%, Ba 42%"}, {"frequency_cm-1": 108, "symmetry": "B3 (∥ a)", "relative_intensity": 4, "raman_active": true, "kinetic_energy": "Ba 58%, F 32%"}, {"frequency_cm-1": 108, "symmetry": "B1 (∥ c)", "relative_intensity": 3, "raman_active": true, "kinetic_energy": "F 54%, Ba 37%"}, {"frequency_cm-1": 110, "symmetry": "A", "relative_intensity": null, "raman_active": true, "kinetic_energy": "Ba 51%, F 41%"}, {"frequency_cm-1": 114, "symmetry": "B1 (∥ c)", "relative_intensity": 18, "raman_active": true, "kinetic_energy": "F 57%, Ba 33%"}, {"frequency_cm-1": 114, "symmetry": "A", "relative_intensity": null, "raman_active": true, "kinetic_energy": "F 59%, Ba 32%"}, {"frequency_cm-1": 115, "symmetry": "B3 (∥ a)", "relative_intensity": 6, "raman_active": true, "kinetic_energy": "F 57%, Ba 33%"}, {"frequency_cm-1": 117, "symmetry": "B2 (∥ b)", "relative_intensity": 3, "raman_active": true, "kinetic_energy": "F 73%, Ba 15%"}, {"frequency_cm-1": 124, "symmetry": "B2 (∥ b)", "relative_intensity": 3, "raman_active": true, "kinetic_energy": "F 60%, Cr 30%"}, {"frequency_cm-1": 125, "symmetry": "B1 (∥ c)", "relative_intensity": 0, "raman_active": true, "kinetic_energy": "F 61%, Ba 27%"}, {"frequency_cm-1": 126, "symmetry": "B3 (∥ a)", "relative_intensity": 1, "raman_active": true, "kinetic_energy": "F 89%"}, {"frequency_cm-1": 132, "symmetry": "B3 (∥ a)", "relative_intensity": 1, "raman_active": true, "kinetic_energy": "F 66%, Ba 33%"}, {"frequency_cm-1": 133, "symmetry": "A", "relative_intensity": null, "raman_active": true, "kinetic_energy": "F 58%, Ba 28%"}, {"frequency_cm-1": 136, "symmetry": "B2 (∥ b)", "relative_intensity": 0, "raman_active": true, "kinetic_energy": "F 91%"}, {"frequency_cm-1": 140, "symmetry": "B1 (∥ c)", "relative_intensity": 2, "raman_active": true, "kinetic_energy": "F 88%"}, {"frequency_cm-1": 161, "symmetry": "B1 (∥ c)", "relative_intensity": 7, "raman_active": true, "kinetic_energy": "F 82%"}, {"frequency_cm-1": 171, "symmetry": "B2 (∥ b)", "relative_intensity": 6, "raman_active": true, "kinetic_energy": "F 90%"}, {"frequency_cm-1": 172, "symmetry": "B3 (∥ a)", "relative_intensity": 0, "raman_active": true, "kinetic_energy": "F 85%"}, {"frequency_cm-1": 184, "symmetry": "A", "relative_intensity": null, "raman_active": true, "kinetic_energy": "F 94%"}, {"frequency_cm-1": 196, "symmetry": "A", "relative_intensity": null, "raman_active": true, "kinetic_energy": "F 71%, Cr 28%"}, {"frequency_cm-1": 197, "symmetry": "B2 (∥ b)", "relative_intensity": 0, "raman_active": true, "kinetic_energy": "F 83%, Cr 16%"}, {"frequency_cm-1": 198, "symmetry": "B1 (∥ c)", "relative_intensity": 0, "raman_active": true, "kinetic_energy": "F 89%"}, {"frequency_cm-1": 203, "symmetry": "B3 (∥ a)", "relative_intensity": 0, "raman_active": true, "kinetic_energy": "F 60%, Cr 31%"}, {"frequency_cm-1": 223, "symmetry": "B3 (∥ a)", "relative_intensity": 0, "raman_active": true, "kinetic_energy": "F 96%"}, {"frequency_cm-1": 224, "symmetry": "B1 (∥ c)", "relative_intensity": 4, "raman_active": true, "kinetic_energy": "F 98%"}, {"frequency_cm-1": 227, "symmetry": "B2 (∥ b)", "relative_intensity": 2, "raman_active": true, "kinetic_energy": "F 96%"}, {"frequency_cm-1": 229, "symmetry": "A", "relative_intensity": null, "raman_active": true, "kinetic_energy": "F 98%"}, {"frequency_cm-1": 251, "symmetry": "A", "relative_intensity": null, "raman_active": true, "kinetic_energy": "F 93%"}, {"frequency_cm-1": 252, "symmetry": "B3 (∥ a)", "relative_intensity": 0, "raman_active": true, "kinetic_energy": "F 97%"}, {"frequency_cm-1": 256, "symmetry": "A", "relative_intensity": null, "raman_active": true, "kinetic_energy": "F 96%"}, {"frequency_cm-1": 257, "symmetry": "B2 (∥ b)", "relative_intensity": 0, "raman_active": true, "kinetic_energy": "F 99%"}, {"frequency_cm-1": 258, "symmetry": "B1 (∥ c)", "relative_intensity": 0, "raman_active": true, "kinetic_energy": "F 96%"}, {"frequency_cm-1": 266, "symmetry": "B3 (∥ a)", "relative_intensity": 11, "raman_active": true, "kinetic_energy": "F 84%, Cr 16%"}, {"frequency_cm-1": 271, "symmetry": "A", "relative_intensity": null, "raman_active": true, "kinetic_energy": "F 87%"}, {"frequency_cm-1": 272, "symmetry": "B2 (∥ b)", "relative_intensity": 0, "raman_active": true, "kinetic_energy": "F 75%, Cr 24%"}, {"frequency_cm-1": 277, "symmetry": "B1 (∥ c)", "relative_intensity": 0, "raman_active": true, "kinetic_energy": "F 75%, Cr 25%"}, {"frequency_cm-1": 283, "symmetry": "B3 (∥ a)", "relative_intensity": 6, "raman_active": true, "kinetic_energy": "F 93%"}, {"frequency_cm-1": 286, "symmetry": "B2 (∥ b)", "relative_intensity": 3, "raman_active": true, "kinetic_energy": "F 93%"}, {"frequency_cm-1": 292, "symmetry": "B1 (∥ c)", "relative_intensity": 0, "raman_active": true, "kinetic_energy": "F 95%"}, {"frequency_cm-1": 298, "symmetry": "A", "relative_intensity": null, "raman_active": true, "kinetic_energy": "F 83%, Cr 17%"}, {"frequency_cm-1": 300, "symmetry": "B2 (∥ b)", "relative_intensity": 1, "raman_active": true, "kinetic_energy": "F 92%"}, {"frequency_cm-1": 302, "symmetry": "B3 (∥ a)", "relative_intensity": 1, "raman_active": true, "kinetic_energy": "F 84%, Cr 15%"}, {"frequency_cm-1": 308, "symmetry": "A", "relative_intensity": null, "raman_active": true, "kinetic_energy": "F 94%"}, {"frequency_cm-1": 313, "symmetry": "B1 (∥ c)", "relative_intensity": 22, "raman_active": true, "kinetic_energy": "F 76%, Cr 24%"}, {"frequency_cm-1": 318, "symmetry": "B3 (∥ a)", "relative_intensity": 0, "raman_active": true, "kinetic_energy": "F 91%"}, {"frequency_cm-1": 323, "symmetry": "B1 (∥ c)", "relative_intensity": 0, "raman_active": true, "kinetic_energy": "F 93%"}, {"frequency_cm-1": 333, "symmetry": "B2 (∥ b)", "relative_intensity": 1, "raman_active": true, "kinetic_energy": "F 88%"}, {"frequency_cm-1": 368, "symmetry": "B2 (∥ b)", "relative_intensity": 0, "raman_active": true, "kinetic_energy": "F 84%, Cr 16%"}, {"frequency_cm-1": 368, "symmetry": "A", "relative_intensity": null, "raman_active": true, "kinetic_energy": "F 70%, Cr 29%"}, {"frequency_cm-1": 370, "symmetry": "B1 (∥ c)", "relative_intensity": 0, "raman_active": true, "kinetic_energy": "F 80%, Cr 20%"}, {"frequency_cm-1": 373, "symmetry": "B3 (∥ a)", "relative_intensity": 6, "raman_active": true, "kinetic_energy": "F 74%, Cr 26%"}, {"frequency_cm-1": 452, "symmetry": "B2 (∥ b)", "relative_intensity": 2, "raman_active": true, "kinetic_energy": "F 99%", "motion": "stretches Cr–F"}, {"frequency_cm-1": 459, "symmetry": "B1 (∥ c)", "relative_intensity": 0, "raman_active": true, "kinetic_energy": "F 100%", "motion": "stretches Cr–F"}, {"frequency_cm-1": 473, "symmetry": "A", "relative_intensity": null, "raman_active": true, "kinetic_energy": "F 88%", "motion": "stretches Cr–F"}, {"frequency_cm-1": 477, "symmetry": "A", "relative_intensity": null, "raman_active": true, "kinetic_energy": "F 95%", "motion": "stretches Cr–F"}, {"frequency_cm-1": 480, "symmetry": "B3 (∥ a)", "relative_intensity": 2, "raman_active": true, "kinetic_energy": "F 96%", "motion": "stretches Cr–F"}, {"frequency_cm-1": 487, "symmetry": "B3 (∥ a)", "relative_intensity": 0, "raman_active": true, "kinetic_energy": "F 93%", "motion": "stretches Cr–F"}, {"frequency_cm-1": 511, "symmetry": "A", "relative_intensity": null, "raman_active": true, "kinetic_energy": "F 66%, Cr 34%", "motion": "stretches Cr–F"}, {"frequency_cm-1": 514, "symmetry": "B2 (∥ b)", "relative_intensity": 6, "raman_active": true, "kinetic_energy": "F 59%, Cr 41%", "motion": "stretches Cr–F"}, {"frequency_cm-1": 522, "symmetry": "B3 (∥ a)", "relative_intensity": 87, "raman_active": true, "kinetic_energy": "F 66%, Cr 34%", "motion": "stretches Cr–F"}, {"frequency_cm-1": 525, "symmetry": "B1 (∥ c)", "relative_intensity": 38, "raman_active": true, "kinetic_energy": "F 65%, Cr 35%", "motion": "stretches Cr–F"}, {"frequency_cm-1": 530, "symmetry": "B1 (∥ c)", "relative_intensity": 19, "raman_active": true, "kinetic_energy": "F 63%, Cr 37%", "motion": "stretches Cr–F"}, {"frequency_cm-1": 531, "symmetry": "B2 (∥ b)", "relative_intensity": 100, "raman_active": true, "kinetic_energy": "F 54%, Cr 46%", "motion": "stretches Cr–F"}, {"frequency_cm-1": 546, "symmetry": "B1 (∥ c)", "relative_intensity": 28, "raman_active": true, "kinetic_energy": "F 58%, Cr 42%", "motion": "stretches Cr–F"}, {"frequency_cm-1": 551, "symmetry": "A", "relative_intensity": null, "raman_active": true, "kinetic_energy": "F 61%, Cr 38%", "motion": "stretches Cr–F"}, {"frequency_cm-1": 555, "symmetry": "B3 (∥ a)", "relative_intensity": 8, "raman_active": true, "kinetic_energy": "F 60%, Cr 39%", "motion": "stretches Cr–F"}, {"frequency_cm-1": 569, "symmetry": "B2 (∥ b)", "relative_intensity": 0, "raman_active": true, "kinetic_energy": "F 97%", "motion": "stretches Cr–F"}, {"frequency_cm-1": 576, "symmetry": "B1 (∥ c)", "relative_intensity": 22, "raman_active": true, "kinetic_energy": "F 91%", "motion": "stretches Cr–F"}, {"frequency_cm-1": 588, "symmetry": "B3 (∥ a)", "relative_intensity": 0, "raman_active": true, "kinetic_energy": "F 65%, Cr 34%", "motion": "stretches Cr–F"}, {"frequency_cm-1": 592, "symmetry": "A", "relative_intensity": null, "raman_active": true, "kinetic_energy": "F 68%, Cr 32%", "motion": "stretches Cr–F"}, {"frequency_cm-1": 632, "symmetry": "B2 (∥ b)", "relative_intensity": 1, "raman_active": true, "kinetic_energy": "F 60%, Cr 39%", "motion": "stretches Cr–F"}]}, "ground_state": {"method": "r²SCAN+U", "program": "dft", "energy_above_hull_meV_per_atom": 0, "magnetic_order": "antiferromagnetic"}, "notes_on_the_results": {"notes": ["The second strongest line, at 522 cm⁻¹, is 87% as strong as the strongest, so a small error could make them change places.", "The Born charges, as means over directions and each element's atoms, are 2.73 for Ba, 3.04 for Cr and −1.15 for F."]}, "run_times": {"this_property": ["r²SCAN+U finite-difference Γ-point phonons with their ground state (28 atoms, 24 k-points, spin-polarised): 48 min on 16 vCPUs (AMD EPYC).", "r²SCAN+U single point with Berry-phase polarisation, 43 runs (28 atoms, 40 k-points, spin-polarised): 76 s to 2.8 min each on 16 vCPUs (AMD EPYC), summing to 76 min.", "HSE06 single point (28 atoms, 8 k-points, spin-polarised): 60 s on 16 vCPUs (AMD EPYC).", "HSE06 DFPT permittivity and Born charges with their ground state (28 atoms, 8 k-points, spin-polarised): 10 min on 32 vCPUs (AMD EPYC).", "Together these used 39 vCPU-hours."]}}